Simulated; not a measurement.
{"formula": "LuScO3", "space_group": "Pnma", "property": "electronic permittivity and Born charges", "method": {"name": "HSE06 perturbation theory, with the ions held, on the structure from r²SCAN", "program": "dft", "known_error": "In our tests of HSE06 on 19 crystals without moments, the electronic permittivity was typically 2% from the measured one, and at worst 35% too low."}, "notes": ["Those differ slightly, which adds to the error of any difference between the runs, and can by itself fail a check.", "The indices and the reflectance, at normal incidence, hold well below the gap and above the vibrations, and the polarisability is by Clausius and Mossotti's relation. A single permittivity is a mean over directions, and the single index and the reflectance follow from the mean electronic permittivity. The principal indices are listed lowest first, and the birefringence is their spread.", "Tensors have x along a and y in the plane of a and b, and a Born tensor is that of the atom at its site's listed position, with a row for each direction of the field. An element's sites are numbered in the structure's order.", "The structure's stability wasn't tested in HSE06.", "The remaining notes are on the crystal's structure and ground state.", "The gap in r²SCAN is typically 20 to 30% too narrow, by our tests."], "caution": "Some of these results are doubtful; see the notes after them.", "values": {"electronic_permittivity": 4.09, "refractive_index": 2.02, "principal_refractive_indices": [1.991, 2.038, 2.038], "birefringence": 0.047, "reflectance_below_the_gap": 0.114, "electronic_polarisability_Å3_per_formula_unit": 7.21, "electronic_permittivity_tensor": [[4.16, 0, 0], [0, 3.96, 0], [0, 0, 4.15]], "born_charges_e": [{"site": "Lu", "mean": 3.68, "tensor": [[3.88, 0, 0.11], [0, 3.33, 0], [0.19, 0, 3.83]]}, {"site": "Sc", "mean": 3.89, "tensor": [[3.98, -0.09, 0.08], [-0.14, 3.76, 0.08], [0.16, 0.28, 3.92]]}, {"site": "O1", "mean": -2.51, "tensor": [[-2.14, 0, -0.46], [0, -2.8, 0], [-0.4, 0, -2.59]]}, {"site": "O2", "mean": -2.53, "tensor": [[-2.86, 0.22, 0.37], [0.21, -2.15, 0.04], [0.35, 0, -2.58]]}]}, "structure": {"cell": {"a": 5.647, "b": 7.896, "c": 5.338}, "sites": [["Lu", "4c", 0.0639, 0.25, 0.4772], ["Sc", "4a", 0, 0, 0], ["O", "4c", 0.4362, 0.25, 0.6392], ["O", "8d", 0.1922, 0.5729, 0.6887]], "relaxed_in": "r²SCAN", "starting_structure": "a calculated one from the Materials Project"}, "ground_state": {"method": "r²SCAN", "program": "dft", "energy_above_hull_meV_per_atom": 43, "magnetic_order": "none"}, "notes_on_the_results": {"notes": ["The field's k-mesh was a little too coarse. So HSE06's response is corrected by two thirds of the change that r²SCAN shows from that mesh to a converged one, since HSE06's electronic permittivity changed by about that share in our tests. Uncorrected, the mean electronic permittivity is 4.08."]}, "run_times": {"this_property": ["HSE06 single point (20 atoms, 18 k-points): 18 s on 16 vCPUs (AMD EPYC).", "HSE06 DFPT permittivity and Born charges with their ground state (20 atoms, 18 k-points): 9.8 min on 16 vCPUs (AMD EPYC).", "r²SCAN DFPT permittivity and Born charges with their ground state (20 atoms, 18 k-points): 56 s on 16 vCPUs (AMD EPYC).", "r²SCAN DFPT permittivity and Born charges with their ground state (20 atoms, 36 k-points, further k-points of its own for the field's response): 14 s on 16 vCPUs (AMD EPYC).", "Together these used 3.0 vCPU-hours."]}}